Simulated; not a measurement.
{"formula": "Hf2Pt3", "space_group": "I4/mmm", "property": "optical response and colour of a metal", "method": {"name": "r²SCAN", "program": "dft", "known_error": "In our tests on 21 metals, its reflectance near 633 nm missed the measured one by 4 percentage points in the median, but by 19 to 28 in copper, TiN and AuAl₂, and in an earlier test by 38 in VN."}, "notes": ["The spectrum is that of independent particles, without local fields or spin–orbit coupling. The free electrons' damping isn't calculated, but taken as 0.1 eV. The transitions between bands are smeared by 0.1 eV, and their lifetimes, which would smooth peaks and dips, are left out.", "A reflectance is a flat surface's at normal incidence, and the colour is that of its mirror reflection in daylight. They and ε are means over polarisations. The film is free-standing and has that mean ε, and the sunlight is AM1.5G. The sphere is far smaller than the wavelength, and a value for a range is a mean over photon energy. The dip is the lowest clear local minimum from 390 to 750 nm, and its place is only rough.", "The lowest plasmon is taken as the first energy at which ε₁ rises through zero with an ε₂ under 2, or under 5 if that zero is sharp. The strongest peak of energy loss can lie far higher. Over 8 eV ε₁ often grazes zero, so the plasmon can be many eV wide, and another zero could have counted. Its energy hasn't been tested against measurement."], "values": {"unscreened_plasma_energy_of_free_electrons_eV": 4.88, "least_unscreened_plasma_energy_over_polarisations_eV": 4.13, "polarisation_of_plasmon_and_onset": "across c", "lowest_plasmon_eV": 12.7, "interband_onset_eV": null, "reflectance_percent": {"450 nm": 39, "550 nm": 36, "633 nm": 31, "650 nm": 31}, "permittivity_at_633_nm": {"ε1": 5.9, "ε2": 6.5}, "dip_in_reflectance": {"wavelength_nm": 640, "reflectance_percent": 31}, "interband_ε2": {"0.5 eV": 32, "0.75 eV": 22, "1 eV": 17, "1.25 eV": 22, "1.5 eV": 12, "2 eV": 6.4, "3 eV": 12, "5 eV": 17}, "colour_CIELAB": {"L*": 66, "a*": -5, "b*": -5, "C*": 7}, "sunlight_absorbed_by_an_opaque_piece_percent": 51, "daylight_through_a_10_nm_film_percent": 42, "width_of_hyperbolic_range_eV": 0.0, "absorption_of_a_small_sphere_in_water_um2_per_um3": {"400 to 700 nm": 11, "700 to 1350 nm": 9.6}, "mean_interband_ε2_from_800_to_2500_nm": 20}, "structure": {"cell": {"a": 3.463, "c": 14.693}, "sites": [["Hf", "4e", 0, 0, 0.3891], ["Pt", "2a", 0, 0, 0], ["Pt", "4e", 0, 0, 0.1945]], "relaxed_in": "r²SCAN", "starting_structure": "a calculated one from the Materials Project"}, "ground_state": {"method": "r²SCAN", "program": "dft", "energy_above_hull_meV_per_atom": 15, "magnetic_order": "none"}, "notes_on_the_results": {"notes": ["The free electrons' plasma energy is 4.88 eV (5.2 across c and 4.1 along c). The plasmon is given for light polarised across c, where the crystal conducts best. That polarisation's ε₁ first rises through zero at 1.80 eV, but with an ε₂ of 7.7 that is too damped to count as a plasmon. The lowest zero that is sharp, or has little loss, is the plasmon at 12.70 eV.", "Up to 8 eV, the mean ε₂ of the transitions between bands has a local peak of 20 at 4.4 eV. For light polarised across c, the ε₂ of the transitions between bands is already over 1 at 0.3 eV, the lowest energy that is looked at, so no onset is given. A clear window, in which it stays under 1 just above the plasmon, is looked for only where the plasmon lies under 5 eV.", "Between 0.5 and 5 eV, a small sphere of it in water absorbs with its most prominent peak at 1.72 eV, where its cross-section for each volume is 17 μm² per μm³ and ε is −2.6 + 8.5i for the polarisation that absorbs most. By 5 eV that cross-section has risen further, to 31. The sphere's plasmon needs ε₁ near −3.5 and a small ε₂.", "From 4.30 eV to 5.09 eV, ε₁ is negative for one polarisation and positive for another, and that is the widest of several such stretches. But to count as hyperbolic it has to be larger in size than ε₂ in both, and no such range is 0.05 eV wide. Within that stretch it comes nearest at 4.48 eV, where ε is 5.9 + 20i across c and −3.8 + 18i along c."]}, "run_times": {"this_property": ["r²SCAN single point with independent-particle optics (5 atoms, 675 k-points, 52 empty bands): 2.9 min on 4 vCPUs (AMD EPYC)."]}}